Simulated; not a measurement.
{"formula": "Ni2MnGa", "space_group": "Fm-3m", "property": "magnetocrystalline anisotropy and orbital moments", "method": {"name": "r²SCAN with spin–orbit coupling, by second variation with a local stand-in for r²SCAN's exchange–correlation kernel in the spins' response", "program": "dft", "known_error": "We haven't tested its orbital moments against measurements."}, "notes": ["Orbital moments are means over a site's atoms, within atomic spheres, in second variation, and positive where parallel to the atom's spin.", "The finest k-mesh has 729 points, with 40 empty bands and a smearing of 0.1 eV.", "The remaining notes are on the crystal's structure and ground state.", "A real form can lie above another if it is made at high pressure or temperature. DFT can also misrank two forms, as r²SCAN puts rutile above anatase, and hcp Co above bcc.", "r²SCAN can give a metal moments that are too large, or that the real one lacks, and can choose the wrong order."], "caution": "The crystal's structure or ground state is in some doubt; see the notes after the results.", "values": {"anisotropy_constant_MJ_per_m3": null, "spin_magnetisation_T": 1.16, "orbital_moments_μB": {"spins along a": {"Ni": 0.031, "Mn": 0.012}}}, "measured": ["Measured: saturation magnetisation 0.603 T (Heusler, 290 K)."], "structure": {"cell": {"a": 5.769}, "sites": [["Ni", "8c", 0.25, 0.25, 0.25], ["Mn", "4a", 0, 0, 0], ["Ga", "4b", 0.5, 0.5, 0.5]], "relaxed_in": "r²SCAN", "starting_structure": "a calculated one from the Materials Project"}, "ground_state": {"method": "r²SCAN", "program": "dft", "energy_above_hull_meV_per_atom": 11, "magnetic_order": "ferromagnetic"}, "notes_on_the_results": {"notes": ["Spin–orbit coupling is added to the collinear state by second variation. In r²SCAN the spin moments within atomic spheres are Ni 0.57, Mn 3.66 μB.", "The crystal and its order are cubic, so to second order in the coupling no direction is favoured. The fourth-order constant that is left isn't calculated. In a metal it is usually some hundredths of a MJ/m³, but can be much more where an atom has a large orbital moment.", "The remaining notes are on the crystal's structure and ground state.", "The crystal lies 11 meV per atom above another structure of this formula, one from the Materials Project in space group I4/mmm."]}, "run_times": {"this_property": ["r²SCAN single point with force-theorem magnetic anisotropy (4 atoms, 9×9×9 k-mesh, spin-polarised): 18 s on 4 vCPUs (AMD EPYC)."]}}